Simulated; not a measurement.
{"formula": "Cs5Sb8", "space_group": "P2_1/c", "property": "relaxed structure and formation energy", "method": {"name": "r²SCAN+rVV10", "program": "dft"}, "notes": ["A learned potential took the relaxation's first steps, and DFT finished it. No distortion of lower symmetry was looked for, except any that an order of spins or orbitals brings, so the crystal may be unstable against one.", "The values with spin–orbit coupling rest on a further run, with no atom moved. All the others leave it out.", "The hull is built from a list of measured and predicted phases of these elements, in the same method. Most of those were relaxed by a learned potential and then loosely by DFT, which in a few left the potential's cell as it was.", "A label such as Cs1 counts that element's sites, in the structure's order.", "The formation energy is relative to bcc Cs and rhombohedral Sb.", "Our list of phases has no other structure of this formula, so none was compared.", "Without spin–orbit coupling, a narrow gap in r²SCAN+rVV10 of a compound of Sb, Te, Hg or Tl can be too wide as well as too narrow."], "structure": {"cell": {"a": 7.236, "b": 11.417, "c": 27.764, "beta": 96.33}, "sites": [["Cs", "4e", 0.0219, 0.0704, 0.4269], ["Cs", "4e", 0.2137, 0.5342, 0.2435], ["Cs", "4e", 0.2428, 0.1007, 0.0211], ["Cs", "4e", 0.2636, 0.1922, 0.19], ["Cs", "4e", 0.4716, 0.6857, 0.6208], ["Sb", "4e", 0.0178, 0.2066, 0.8165], ["Sb", "4e", 0.029, 0.0434, 0.8911], ["Sb", "4e", 0.1936, 0.6427, 0.8366], ["Sb", "4e", 0.2554, 0.7472, 0.4759], ["Sb", "4e", 0.3061, 0.6309, 0.743], ["Sb", "4e", 0.3089, 0.6362, 0.3869], ["Sb", "4e", 0.4381, 0.0977, 0.5279], ["Sb", "4e", 0.4846, 0.0237, 0.626]], "relaxed_in": "r²SCAN+rVV10", "before_relaxation": {"source": "a measured one from the Crystallography Open Database", "space_group": "P2_1/c", "cell": {"a": 7.244, "b": 11.352, "c": 27.509, "beta": 96.66}, "sites": [["Cs", "4e", 0.0206, 0.072, 0.4266], ["Cs", "4e", 0.2141, 0.536, 0.2426], ["Cs", "4e", 0.2415, 0.1024, 0.0213], ["Cs", "4e", 0.2633, 0.1933, 0.1907], ["Cs", "4e", 0.4733, 0.6859, 0.6218], ["Sb", "4e", 0.0169, 0.202, 0.8162], ["Sb", "4e", 0.0306, 0.0391, 0.891], ["Sb", "4e", 0.1943, 0.6422, 0.8373], ["Sb", "4e", 0.2586, 0.7475, 0.4761], ["Sb", "4e", 0.3047, 0.6286, 0.7438], ["Sb", "4e", 0.3092, 0.6388, 0.3867], ["Sb", "4e", 0.439, 0.0974, 0.5272], ["Sb", "4e", 0.4854, 0.0247, 0.6255]]}}, "values": {"formation_energy_eV_per_atom": -0.5, "energy_above_hull_meV_per_atom": 2, "cohesive_energy_eV_per_atom": 2.52, "band_gap_eV": 0.83, "gap_is_direct": true, "least_direct_gap_eV": 0.83, "density_g_per_cm3": 4.77, "volume_Å3_per_atom": 43.84, "magnetic_order": "none", "formation_energy_with_spin_orbit_eV_per_atom": -0.504, "band_gap_with_spin_orbit_eV": 0.77, "least_direct_gap_with_spin_orbit_eV": 0.77, "dimensions_of_bonding": 3, "is_polar": false, "nearest_neighbours_Å": {"Sb–Sb": 2.78, "Cs–Sb": 3.69}, "neighbours": {"Cs1": "10 Sb at 3.80 to 4.52 Å and 5 Cs at 4.41 to 4.90 Å [1 more Sb at 5.33 Å]", "Cs2": "8 Sb at 3.70 to 4.26 Å and 3 Cs (1 at 4.21, 1 at 4.41 and 1 at 4.47 Å) [2 more Sb at 4.52 to 4.54 Å]", "Cs3": "7 Sb at 3.69 to 4.17 Å and 6 Cs at 4.25 to 4.79 Å [1 more Sb at 4.67 Å]", "Cs4": "9 Sb at 3.81 to 4.49 Å and 4 Cs at 4.21 to 4.79 Å [2 more Sb at 4.98 to 5.12 Å]", "Cs5": "8 Sb at 3.77 to 4.21 Å and 6 Cs at 4.48 to 5.02 Å [1 more Sb at 4.92 Å]", "Sb1, Sb4 and Sb5": "2 Sb at 2.78 to 2.85 Å (94 to 103° apart) and 6 Cs at 3.70 to 4.27 Å [more Sb from 3.97 Å]", "Sb2": "2 Sb at 2.78 and 2.89 Å (114° apart) and 7 Cs (5 at 3.69 to 4.01 and 2 at 4.52 to 4.54 Å) [2 more Sb at 4.29 to 4.33 Å]", "Sb3 and Sb7": "3 Sb at 2.79 to 2.96 Å and 3 Cs at 3.72 to 4.15 Å [more Sb from 4.15 Å]", "Sb6": "3 Sb (1 at 2.84, 1 at 2.89 and 1 at 2.96 Å) and 4 Cs at 3.92 to 4.13 Å [1 more Cs at 4.49 Å]", "Sb8": "2 Sb at 2.79 and 2.84 Å (103° apart) and 5 Cs at 3.86 to 4.15 Å [1 more Sb at 3.97 Å]"}, "lowest_mixture_of_other_formulas": [{"formula": "CsSb2", "space_group": "C2/m", "share_of_atoms": 0.692, "formation_energy_eV_per_atom": -0.45, "structure_is_by_analogy": true}, {"formula": "CsSb", "space_group": "P2_12_12_1", "share_of_atoms": 0.308, "formation_energy_eV_per_atom": -0.621, "structure_is_from": "the Materials Project"}], "energy_above_that_mixture_meV_per_atom": 2}, "measured": ["Measured at an unlisted temperature: a = 7.244 Å, b = 11.352 Å, c = 27.509 Å and β = 96.66° (Emmerling et al., Zeitschrift für anorganische und allgemeine Chemie 628, 559, 2002; COD 1536717). The relaxed volume is 1.5% larger. In the measured cell, the relaxed fractional coordinates put every atom within 0.06 Å of its measured place.", "Measured: volume 43.21 Å³/atom (diffraction)."], "notes_on_the_results": {"notes": ["The relaxed crystal is itself among the listed phases, one from the Materials Project, and the Materials Project or the COD lists a sample in its space group.", "No moments survive from a start with parallel spins.", "The band gap is direct, at the zone-boundary point k = (0.5, 0, 0). Here k is in the reciprocal axes of the conventional cell."], "on_the_method": {"known_error": "On compounds with a large volume per atom in our tests, it missed measured formation enthalpies by 0.06 eV per atom and volumes by 1.7% on average. Its competing phases and elements may have used any of our builds. Put on one zero, their energies agreed within 0.13 meV per atom in nine of ten, but about one magnetic run in fifty ended in another state."}}, "run_times": {"relaxation_and_ground_state": ["The learned potential PET-MAD, first guess at the structure, which DFT may not use (52 atoms): 20 s on 4 vCPUs (AMD EPYC).", "r²SCAN+rVV10 single point, 2 runs (52 atoms): 13 s (8 k-points) and 41 s (6 k-points, spin-polarised) on 16 vCPUs.", "r²SCAN+rVV10 relaxation, 2 runs (52 atoms): 46 s (16 k-points, 2 steps) and 86 s (12 k-points, 8 steps) on 16 vCPUs (Intel Xeon).", "r²SCAN+rVV10 single point with band energies, 2 runs (52 atoms, 12 k-points): 73 s (bands at 18 k-points) and 4.4 min (bands at 45 k-points) on 16 vCPUs (Intel Xeon).", "r²SCAN+rVV10+SOC single point with band energies (52 atoms, 8 k-points, bands at 12 k-points): 5.2 min on 16 vCPUs (Intel Xeon).", "Together these used 3.7 vCPU-hours."]}}